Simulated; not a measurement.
{"formula": "LaAgSnSe3", "space_group": "P2_1/m", "property": "lattice thermal conductivity", "of": {"temperature_K": 600}, "method": {"name": "the phonons' Boltzmann equation with three-phonon, four-phonon and isotope scattering, and wave-like tunnelling between branches, on forces from r²SCAN+rVV10", "program": "The DFT code, phono3py 4.13 and FourPhonon 1.3, with our own scripts for the force constants", "known_error": "In our tests near 300 K, some in PBEsol, crystals that were too anharmonic for this method or had imaginary modes came out at 0.3 to 4 times the measured value."}, "notes": ["The crystal is taken as perfectly ordered, and any mixing of its elements on one kind of site, as in a solid solution, would usually lower the conductivity, and greatly if their masses differ widely.", "An element's sites are numbered in the order in which the structure lists them.", "Wavevectors q are in the reciprocal axes of the conventional cell.", "The values leave out spin–orbit coupling.", "The remaining notes are on the crystal's structure and ground state.", "r²SCAN+rVV10 puts Cu's and Ag's filled d levels too high, so such a compound's gap is typically 0.6 to 1.1 eV too narrow, and can close."], "caution": "Some of these results are doubtful; see the notes after them.", "structure": {"cell": {"a": 8.651, "b": 4.12, "c": 9.221, "beta": 102.32}, "sites": [["Ag", "2e", 0.0921, 0.25, 0.0822], ["La", "2e", 0.1768, 0.25, 0.7271], ["Sn", "2e", 0.663, 0.25, 0.6589], ["Se", "2e", 0.0909, 0.25, 0.3749], ["Se", "2e", 0.5882, 0.25, 0.3481], ["Se", "2e", 0.7578, 0.25, 0.0211]], "relaxed_in": "r²SCAN+rVV10", "starting_structure": "a calculated one from the Alexandria database"}, "values": {"conductivity_W_per_m_K": null}, "ground_state": {"method": "r²SCAN+rVV10", "program": "dft", "energy_above_hull_meV_per_atom": 82, "magnetic_order": "none"}, "notes_on_the_results": {"notes": ["The conductivity isn't settled, since in displacements as large as thermal motion's at 600 K the cubic forces are 32.4% of the harmonic ones, and we trust force constants of the lattice at rest only up to 30%. The fitted force constants give no imaginary phonon.", "Its phonons' widths are on average 16.0% of their frequencies, counting none as over 100%, where we trust this perturbation theory only up to 8%. The solution itself came to 0.52 W/(m K), as a mean over directions. That and the figures below may be far off, and count as no values. In our tests, crystals that were too anharmonic mostly came out at 0.4 to 0.9 times their measured conductivities, but CuI at 4 times. The force constants were fitted to the forces in 118 randomly displaced supercells, with Born charges found by perturbation theory with r²SCAN.", "By direction, the solution came to 0.44 W/(m K) along a, 0.65 along b and 0.50 along c, and its principal values are 0.39, 0.52 and 0.65. The lowest lies 25° from the normal to b and c.", "The heat capacity is 1.54 MJ/(m³ K). In displacements as large as classical thermal motion's, the cubic forces are 32% of the harmonic ones. The strongest bonds set that figure, which says little of a loosely held atom. Over all the modes, most of which carry little heat, the phonons' widths are on average 16.0% of their frequencies. Four-phonon collisions make 21% of the scattering of those that carry the heat.", "Half of the heat is carried by phonons below 26 cm⁻¹, and nine tenths below 111, in a spectrum that reaches 190. Half is carried by free paths of over 6.9 nm, in modes that hold 0.54% of the heat capacity. Half is carried by phonons that are faster than 1.5 km/s, and half by those that live longer than 3.7 ps. These medians follow whichever modes still carry the heat, so more scattering can raise them.", "By frequency, in steps of 20 cm⁻¹ from zero, the shares of the heat are 33, 33, 11, 6, 4, 6 and 4%, with 3% above 140. By branch, counted from the lowest at each wavevector, the first 6 carry 21, 25, 21, 3, 4 and 2%, and the other 30 together 24%.", "These are the 8 modes with the largest shares of the heat on this mesh of 735 wavevectors, each with its number of equivalent wavevectors, its frequency, speed and lifetime, and their joint share: branch 3 at q = (0, 0, 1/7), ×2, 20 cm⁻¹, 3.8 km/s, 9.7 ps, 3.3%; branch 3 at q = (0, 1/15, 0), ×2, 21 cm⁻¹, 3.8 km/s, 8.3 ps, 3.0%; branch 3 at q = (1/7, 0, −1/7), ×2, 25 cm⁻¹, 3.6 km/s, 9.3 ps, 3.0%; branch 2 at q = (1/7, 1/15, 0), ×4, 14 cm⁻¹, 1.8 km/s, 18 ps, 2.5%; branch 3 at q = (0, 1/15, 1/7), ×4, 26 cm⁻¹, 3.5 km/s, 4.7 ps, 2.4%; branch 1 at q = (1/7, 0, 0), ×2, 7 cm⁻¹, 1.4 km/s, 44 ps, 2.1%; branch 2 at q = (0, 1/15, 1/7), ×4, 18 cm⁻¹, 2.4 km/s, 9.1 ps, 2.1%; branch 1 at q = (0, 0, 1/7), ×2, 7 cm⁻¹, 1.4 km/s, 47 ps, 2.0%. The modes nearest Γ also stand for the longer waves that the mesh misses, so their shares, and those of the lowest frequencies, depend on the mesh. The four-phonon rates are sampled at random, so the lifetime and share of a mode that is scattered mostly that way can be far off.", "It would be 14% higher without four-phonon scattering, the same with one isotope of each element, and the same by relaxation times. Tunnelling between modes gives 50% of it, or 0.26 W/(m K), which is left out of the shares of the heat above. Our own correction for the longest sound waves, which phono3py's mesh samples poorly, gives 7% of the conductivity. In grains of 100 nm, whose walls scatter every phonon, it is 0.49 W/(m K), or 94% as much. That includes 0.26 W/(m K) of tunnelling, which was calculated again with the walls' scattering added to the modes' widths. Of the heat in those grains, tunnelling aside, half is carried below 29 cm⁻¹ and nine tenths below 115, and the lowest three branches carry 62%. With tunnelling, the conductivity within such a grain is 0.41 W/(m K) along a, 0.61 along b and 0.46 along c. Tunnelling isn't calculated again for the mean values without four-phonon scattering and with one isotope of each element, but is held at 0.26 W/(m K).", "By the fitted force constants, the lowest optical mode at Γ is 35 cm⁻¹, with 59% of its kinetic energy on Ag, 26% on Se (12% on Se3) and 11% on La; and the lowest mode of the waves that double the cell, at q = (1/2, 0, 1/2), is 19 cm⁻¹, with 56% of its kinetic energy on Ag, 27% on Se (19% on Se3) and 15% on Sn. Under 40 cm⁻¹ the fit can be off by tens of cm⁻¹, and can hide a weak instability. A mode can be low because its atoms are heavy, so these shares needn't show which atom is held most loosely.", "At 600 K its phonons are strongly damped. Heat then also shifts their frequencies, which is left out, and can change the value by a third or more.", "A separate calculation of its harmonic spectrum, by frozen waves, found no imaginary mode at its own wavevectors."]}, "run_times": {"this_property": ["Drawing of randomly displaced supercells: 1 s on 4 vCPUs (AMD EPYC).", "r²SCAN+rVV10 single point, 122 runs: from 7 s (36 atoms, 2×2×2 k-mesh) to 73 s (60 atoms, 18 k-points) on 16 vCPUs, summing to 42 min.", "r²SCAN DFPT permittivity and Born charges with their ground state (12 atoms, 48 k-points, further k-points of its own for the field's response): 1.8 min on 16 vCPUs (Intel Xeon).", "phono3py and FourPhonon, phonon Boltzmann transport with three-phonon scattering and randomly sampled four-phonon processes, after a fit of force constants to given forces (12 atoms, 735 three-phonon q-points): 7.0 min on 16 vCPUs (AMD EPYC).", "Together these used 13 vCPU-hours."]}}